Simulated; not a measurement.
{"material": "Nb₄N₅ on Ga₂AsSb(001)", "family": "metallic compounds on III–V and II–VI semiconductors", "design": {"semiconductor": "Ga2AsSb", "face": "(001)", "contact": "Nb4N5"}, "name": "Nb₄N₅ on Ga₂AsSb(001)", "semiconductor": "Ga2AsSb", "semiconductor_face": "(001)", "contact": "Nb4N5", "contact_structure": "relaxed from COD 1539323", "contact_space_group": "I4/m", "spin": "none, so any magnetic order is left out", "terminating_element": null, "segregated_element": null, "method": "Periodic cells of alternating semiconductor and contact, each with two interfaces and its own orientation of the contact, which takes the strain. The learned potential PET-MAD chose each cell's endings and arrangement. Our DFT code then relaxed all but the semiconductor's middle in r²SCAN (PAW, 480 eV). A barrier joins r²SCAN's Fermi level to the bulk's HSE06 band edges through the electrostatic potential in that middle, with spin–orbit coupling in the valence edge. It and the interface energy are means of the cell's two interfaces. The interface energy is against the bulk semiconductor and the strained contact, whose strain energy is the learned potential's, at the chemical potentials given, which are in the middle of any range that is left free, and against the pure element for any added atoms. That with no reservoir has each cell at the potentials that favour it least, of those that the two crystals allow with the difference between the two mixed elements held as given. A relaxation has settled once its forces are under 0.12 eV/Å and the next step promises under 0.03 eV, or once they are under 0.35 eV/Å and two steps have gained under 0.03 eV.", "check_against_measurements": {"summary": "This method failed its comparison with measurements on such contacts. Against 47 published barriers of cleanly laid contacts on III–V crystals, nearly all pure metals and two on an antimony-covered face, it was 0.30 eV off (root mean square), and 0.19 eV too low on average. The difference between two contacts on one crystal was 0.22 eV off, which is worse than the 0.17 eV of predicting none, though the difference between two semiconductors under one metal did beat that. These compounds, the ordered alloys and interface energies are unchecked. So these values are this method's, and aren't known to be a real contact's.", "properties": {}}, "notes": ["arsenic's chemical potential is against its layers as r²SCAN relaxed them, which lie much further apart than in grey arsenic", "every interface is clean and at 0 K; the search lets the outer 3 to 4 Å of each crystal mix, which for a reactive metal can take up most or all of the contact, as that may be only 11 Å thick", "the search is short and can miss the lowest arrangement, and the barriers have no image lowering or band bending", "the k-mesh is shifted to leave out the zone's centre, so states at a band's very edge aren't sampled; a negative barrier means that the Fermi level lies in the band, and its size is rough", "VASP supplied the band edges' small steps from the k-mesh to the true extrema, and the spin–orbit shift", "the two mixed elements' chemical potentials differ as the energies of formation of GaAs and GaSb do, or as nearly as the contact allows", "Ga₂AsSb is an ordered crystal, which stands for the alloy with equal parts", "a parent compound's calculated gap is 0.2 to 0.4 eV too narrow, so this crystal's is probably narrower than the real alloy's"], "caution": "Some of these results are doubtful; see the notes after them.", "electron_barrier_eV": 0.19, "hole_barrier_eV": 0.22, "hse06_band_gap_eV": 0.41, "interface_energy_J_per_m2": 1.48, "interface_energy_with_no_reservoir_J_per_m2": 1.88, "values_are": "means over the cells", "cells_without_a_result": 0, "barrier_standard_error_eV": 0.09, "barrier_standard_error_is": "from the difference between a cell's two interfaces", "chemical_potentials_against_the_elements_eV": {"Ga": -0.2, "As": -0.63, "Sb": -0.2, "Nb": -1.39, "N": -1.11}, "cells": [{"contact_face": "(001)", "contact_strains_percent": [-4.1, -4.1], "area_angstrom2": 87.2, "formula": "As20Ga41N70Nb58Sb25", "electron_barrier_eV": 0.3, "hole_barrier_eV": 0.12, "interface_energy_J_per_m2": 1.27, "rough_electron_barriers_at_the_semiconductors_upper_and_lower_faces_from_the_field_in_its_middle_eV": [0.51, 0.08], "k_mesh": [4, 4, 1], "largest_force_eV_per_angstrom": 0.136, "relaxation_settled": true, "thickest_mixed_layer_angstrom": 0.0, "contact_atoms": 128, "contact_atoms_over_3.6_angstrom_from_the_semiconductors": 98, "structure_from_the_learned_potential": {"lattice_angstrom": [[-8.351, -4.176, 0.0], [4.176, -8.351, 0.0], [-0.417, 0.718, 42.641]], "species": ["N", "N", "N", "N", "N", "N", "N", "N", "Nb", "Nb", "Nb", "Nb", "Nb", "Nb", "N", "N", "Nb", "Nb", "Nb", "Nb", "Nb", "Nb", "Nb", "Nb", "N", "Nb", "Nb", "N", "N", "N", "N", "Nb", "N", "N", "N", "N", "N", "Ga", "Sb", "Sb", "Sb", "Sb", "Sb", "Ga", "Ga", "Ga", "Ga", "Ga", "As", "As", "As", "As", "As", "Ga", "Ga", "Ga", "Ga", "Ga", "Sb", "Sb", "Sb", "Sb", "Sb", "Ga", "Ga", "Ga", "Ga", "Ga", "As", "As", "As", "As", "As", "Ga", "Ga", "Ga", "Ga", "Ga", "Sb", "Sb", "Sb", "Sb", "Sb", "Ga", "Ga", "Ga", "Ga", "Ga", "As", "As", "As", "As", "As", "Ga", "Ga", "Ga", "Ga", "Ga", "Sb", "Sb", "Sb", "Sb", "Sb", "Ga", "Ga", "Ga", "Ga", "Ga", "As", "As", "As", "As", "As", "Ga", "Ga", "Ga", "Ga", "Ga", "Sb", "Sb", "Sb", "Sb", "Sb", "N", "N", "N", "Nb", "N", "N", "N", "N", "N", "Nb", "N", "N", "Nb", "Nb", "Nb", "Nb", "Nb", "Nb", "Nb", "Nb", "N", "Nb", "N", "Nb", "Nb", "Nb", "Nb", "Nb", "Nb", "N", "N", "N", "N", "N", "N", "N", "N", "Nb", "Nb", "N", "N", "Nb", "Nb", "Nb", "Nb", "N", "N", "N", "N", "N", "N", "Nb", "Nb", "N", "N", "Nb", "Nb", "N", "N", "Nb", "Nb", "Nb", "Nb", "N", "N", "N", "N", "N", "N", "Nb", "Nb", "N", "N", "Nb", "Nb", "N", "N", "Nb", "Nb", "Nb", "Nb", "N", "N", "N", "N", "N", "N", "Nb", "Nb", "N", "N"], "cartesian_positions_angstrom": [[0.741, -8.59, -15.459], [3.589, -8.125, -15.434], [-2.223, -8.881, -15.432], [-5.076, -9.334, -15.407], [-0.142, -2.624, -15.401], [-2.995, -3.09, -15.411], [-2.679, -6.032, -15.409], [-5.526, -6.5, -15.38], [-0.547, -10.278, -15.474], [-3.394, -10.608, -15.471], [1.912, -6.848, -15.416], [-0.964, -7.208, -15.383], [-4.364, -4.774, -15.418], [-7.212, -5.149, -15.407], [-5.97, -3.527, -15.475], [0.298, -5.586, -15.436], [1.557, -3.965, -15.281], [-1.323, -4.328, -15.283], [0.78, -8.548, -13.431], [3.704, -8.115, -13.396], [-2.198, -9.024, -13.374], [-2.64, -6.08, -13.324], [-5.108, -9.325, -13.301], [-3.131, -3.09, -13.299], [-3.448, -10.63, -13.32], [-5.553, -6.361, -13.264], [-0.178, -2.678, -13.248], [-0.552, -10.195, -13.319], [-4.302, -4.751, -13.268], [-7.215, -5.184, -13.232], [2.004, -6.852, -13.195], [0.278, -5.604, -13.176], [-0.929, -7.337, -13.142], [-1.79, -1.392, -13.114], [-3.867, -7.733, -13.065], [1.542, -3.896, -13.0], [-1.446, -4.38, -12.997], [-2.158, -8.07, -10.528], [-4.224, -6.191, -10.359], [-4.925, -10.362, -10.29], [-3.345, -2.182, -10.278], [-0.454, -2.172, -10.208], [0.495, -6.18, -10.199], [0.162, -8.415, -8.741], [4.063, -8.325, -8.736], [-4.379, -8.3, -8.696], [-4.065, -4.18, -8.684], [-0.004, -4.164, -8.562], [2.047, -4.089, -7.174], [-6.275, -4.116, -7.428], [-2.09, -8.405, -7.435], [-2.076, -4.258, -7.203], [2.11, -8.351, -7.185], [2.085, -6.233, -5.876], [-6.269, -6.146, -5.914], [-2.091, -10.448, -5.967], [-2.082, -6.355, -5.925], [-2.084, -2.125, -5.881], [-4.176, -10.439, -4.326], [-4.176, -6.264, -4.326], [-4.176, -2.088, -4.326], [0.0, -6.264, -4.326], [0.0, -2.088, -4.326], [-4.176, -8.351, -2.748], [-4.176, -4.176, -2.748], [0.0, -8.351, -2.748], [0.0, -4.176, -2.748], [0.0, 0.0, -2.748], [2.088, -4.176, -1.374], [-6.264, -4.176, -1.374], [-2.088, -8.351, -1.374], [-2.088, -4.176, -1.374], [2.088, -8.351, -1.374], [2.088, -6.264, 0.0], [-6.264, -6.264, 0.0], [-2.088, -10.439, 0.0], [-2.088, -6.264, 0.0], [-2.088, -2.088, 0.0], [-4.176, -10.439, 1.579], [-4.176, -6.264, 1.579], [-4.176, -2.088, 1.579], [0.0, -6.264, 1.579], [0.0, -2.088, 1.579], [-4.176, -8.351, 3.158], [-4.176, -4.176, 3.158], [0.0, -8.351, 3.158], [0.0, -4.176, 3.158], [0.0, 0.0, 3.158], [2.088, -4.176, 4.531], [-6.264, -4.176, 4.531], [-2.088, -8.351, 4.531], [-2.088, -4.176, 4.531], [2.088, -8.351, 4.531], [2.076, -6.266, 5.917], [-6.246, -6.263, 5.909], [-2.107, -10.44, 5.908], [-2.079, -6.26, 5.915], [-2.09, -2.087, 5.912], [0.015, -2.108, 7.476], [-0.019, -10.43, 7.476], [-4.192, -10.405, 7.503], [-4.158, -6.303, 7.504], [-0.002, -6.271, 7.516], [4.128, -8.354, 9.022], [-4.125, -4.181, 9.027], [0.1, -4.171, 9.098], [-0.108, -8.37, 9.102], [-4.168, -8.354, 9.17], [-6.262, -4.173, 10.321], [1.997, -8.356, 10.362], [-2.0, -4.188, 10.38], [-6.208, -8.343, 10.592], [-2.14, -8.372, 10.614], [-2.083, -2.091, 11.701], [-6.238, -6.133, 11.845], [2.038, -6.367, 11.881], [-2.118, -10.584, 11.887], [-2.017, -6.176, 11.917], [-0.064, -1.599, 13.329], [-4.095, -2.576, 13.337], [-4.254, -11.235, 13.4], [-4.119, -5.446, 13.416], [0.034, -6.267, 13.566], [1.982, -9.04, 16.028], [-1.834, -3.683, 16.076], [1.14, -3.187, 16.158], [-0.11, -4.9, 16.227], [-4.279, -7.031, 16.168], [1.654, -6.099, 16.239], [-1.364, -6.614, 16.257], [-0.943, -9.455, 16.326], [-7.596, -4.484, 16.357], [-0.584, -1.965, 16.31], [-4.728, -4.041, 16.376], [-3.856, -9.887, 16.396], [-3.537, -2.394, 16.328], [0.394, -7.814, 16.345], [3.344, -7.386, 16.38], [-3.064, -5.365, 16.394], [-5.942, -5.67, 16.453], [-2.612, -8.294, 16.497], [-5.514, -8.578, 16.509], [-1.739, -3.613, 18.354], [-0.115, -4.89, 18.49], [1.124, -3.266, 18.42], [-2.192, -11.159, 18.553], [1.509, -6.172, 18.459], [-0.92, -9.549, 18.488], [-1.377, -6.497, 18.472], [-7.646, -4.418, 18.504], [-4.758, -4.045, 18.514], [-3.798, -9.922, 18.546], [0.323, -7.871, 18.471], [-3.389, -2.369, 18.477], [-0.555, -1.908, 18.481], [3.172, -7.417, 18.499], [-5.948, -5.777, 18.51], [-3.09, -5.318, 18.499], [-2.63, -8.18, 18.527], [-5.487, -8.625, 18.541], [3.24, -7.474, 20.69], [-3.022, -5.37, 20.694], [-1.002, -9.465, 20.684], [1.099, -3.194, 20.657], [-3.472, -2.306, 20.697], [-5.554, -8.57, 20.721], [-5.877, -5.708, 20.724], [0.385, -7.802, 20.676], [-3.878, -9.958, 20.714], [-1.808, -3.668, 20.635], [-4.286, -6.97, 20.705], [1.978, -9.07, 20.686], [-7.572, -4.481, 20.7], [-1.318, -6.573, 20.675], [-2.7, -8.239, 20.717], [-0.601, -1.982, 20.721], [-4.698, -3.993, 20.711], [1.572, -6.092, 20.668], [1.121, -3.286, 22.858], [-0.955, -9.553, 22.84], [-3.091, -5.302, 22.862], [3.169, -7.386, 22.857], [-1.364, -6.476, 22.857], [-7.635, -4.402, 22.861], [-3.802, -9.891, 22.858], [-1.705, -3.64, 22.866], [-5.96, -5.784, 22.878], [0.3, -7.862, 22.844], [-2.205, -11.151, 22.859], [-0.112, -4.888, 22.862], [-5.496, -8.632, 22.88], [-3.395, -2.379, 22.852], [-4.785, -4.049, 22.872], [1.478, -6.136, 22.851], [-2.624, -8.159, 22.867], [-0.555, -1.899, 22.868], [3.234, -7.47, 25.017], [-3.029, -5.366, 25.019], [-1.003, -9.463, 24.993], [1.106, -3.184, 25.085], [-3.472, -2.304, 25.0], [-5.554, -8.569, 25.036], [-5.881, -5.701, 25.03], [0.383, -7.797, 25.012], [-3.878, -9.961, 25.001], [-1.81, -3.67, 25.086], [-4.291, -6.968, 25.039], [1.976, -9.068, 25.024], [-7.582, -4.483, 25.032], [-1.329, -6.575, 25.045], [-2.705, -8.241, 25.022], [-0.605, -1.983, 25.013], [-4.704, -3.987, 25.03], [1.565, -6.083, 25.029]]}, "structure_relaxed_in_r2scan": {"lattice_angstrom": [[-8.351, -4.176, 0.0], [4.176, -8.351, 0.0], [-0.36, 0.821, 42.566]], "species": ["N", "N", "N", "N", "N", "N", "N", "N", "Nb", "Nb", "Nb", "Nb", "Nb", "Nb", "N", "N", "Nb", "Nb", "Nb", "Nb", "Nb", "Nb", "Nb", "Nb", "N", "Nb", "Nb", "N", "N", "N", "N", "Nb", "N", "N", "N", "N", "N", "Ga", "Sb", "Sb", "Sb", "Sb", "Sb", "Ga", "Ga", "Ga", "Ga", "Ga", "As", "As", "As", "As", "As", "Ga", "Ga", "Ga", "Ga", "Ga", "Sb", "Sb", "Sb", "Sb", "Sb", "Ga", "Ga", "Ga", "Ga", "Ga", "As", "As", "As", "As", "As", "Ga", "Ga", "Ga", "Ga", "Ga", "Sb", "Sb", "Sb", "Sb", "Sb", "Ga", "Ga", "Ga", "Ga", "Ga", "As", "As", "As", "As", "As", "Ga", "Ga", "Ga", "Ga", "Ga", "Sb", "Sb", "Sb", "Sb", "Sb", "Ga", "Ga", "Ga", "Ga", "Ga", "As", "As", "As", "As", "As", "Ga", "Ga", "Ga", "Ga", "Ga", "Sb", "Sb", "Sb", "Sb", "Sb", "N", "N", "N", "Nb", "N", "N", "N", "N", "N", "Nb", "N", "N", "Nb", "Nb", "Nb", "Nb", "Nb", "Nb", "Nb", "Nb", "N", "Nb", "N", "Nb", "Nb", "Nb", "Nb", "Nb", "Nb", "N", "N", "N", "N", "N", "N", "N", "N", "Nb", "Nb", "N", "N", "Nb", "Nb", "Nb", "Nb", "N", "N", "N", "N", "N", "N", "Nb", "Nb", "N", "N", "Nb", "Nb", "N", "N", "Nb", "Nb", "Nb", "Nb", "N", "N", "N", "N", "N", "N", "Nb", "Nb", "N", "N", "Nb", "Nb", "N", "N", "Nb", "Nb", "Nb", "Nb", "N", "N", "N", "N", "N", "N", "Nb", "Nb", "N", "N"], "cartesian_positions_angstrom": [[0.738, -8.666, -15.448], [3.599, -8.164, -15.441], [-2.187, -8.933, -15.431], [-5.05, -9.424, -15.426], [-0.081, -2.687, -15.38], [-2.975, -3.161, -15.4], [-2.666, -6.066, -15.388], [-5.53, -6.542, -15.389], [-0.529, -10.362, -15.44], [-3.365, -10.665, -15.442], [1.903, -6.913, -15.377], [-0.934, -7.242, -15.364], [-4.37, -4.825, -15.403], [-7.214, -5.191, -15.356], [-5.963, -3.592, -15.462], [0.316, -5.616, -15.392], [1.622, -4.041, -15.215], [-1.302, -4.354, -15.204], [0.83, -8.613, -13.404], [3.744, -8.161, -13.374], [-2.214, -9.082, -13.356], [-2.627, -6.136, -13.289], [-5.096, -9.368, -13.274], [-3.099, -3.152, -13.258], [-3.411, -10.704, -13.286], [-5.527, -6.434, -13.222], [-0.197, -2.728, -13.178], [-0.533, -10.223, -13.311], [-4.291, -4.796, -13.262], [-7.186, -5.255, -13.204], [2.01, -6.882, -13.14], [0.31, -5.621, -13.109], [-0.879, -7.386, -13.104], [-1.774, -1.447, -13.115], [-3.843, -7.778, -13.098], [1.536, -3.941, -12.886], [-1.427, -4.465, -12.865], [-2.3, -8.176, -10.522], [-4.301, -6.231, -10.34], [-4.902, -10.364, -10.251], [-3.336, -2.206, -10.275], [-0.465, -2.182, -10.172], [0.548, -6.158, -10.162], [0.179, -8.417, -8.759], [4.087, -8.336, -8.723], [-4.401, -8.298, -8.635], [-4.048, -4.21, -8.685], [-0.008, -4.166, -8.527], [2.028, -4.081, -7.128], [-6.254, -4.122, -7.42], [-2.082, -8.4, -7.439], [-2.08, -4.273, -7.186], [2.113, -8.359, -7.196], [2.086, -6.243, -5.87], [-6.268, -6.125, -5.894], [-2.089, -10.455, -5.961], [-2.081, -6.363, -5.909], [-2.085, -2.136, -5.88], [-4.176, -10.439, -4.326], [-4.176, -6.264, -4.326], [-4.176, -2.088, -4.326], [0.0, -6.264, -4.326], [0.0, -2.088, -4.326], [-4.176, -8.351, -2.748], [-4.176, -4.176, -2.748], [0.0, -8.351, -2.748], [0.0, -4.176, -2.748], [0.0, 0.0, -2.748], [2.088, -4.176, -1.374], [-6.264, -4.176, -1.374], [-2.088, -8.351, -1.374], [-2.088, -4.176, -1.374], [2.088, -8.351, -1.374], [2.088, -6.264, 0.0], [-6.264, -6.264, 0.0], [-2.088, -10.439, 0.0], [-2.088, -6.264, 0.0], [-2.088, -2.088, 0.0], [-4.176, -10.439, 1.579], [-4.176, -6.264, 1.579], [-4.176, -2.088, 1.579], [0.0, -6.264, 1.579], [0.0, -2.088, 1.579], [-4.176, -8.351, 3.158], [-4.176, -4.176, 3.158], [0.0, -8.351, 3.158], [0.0, -4.176, 3.158], [0.0, 0.0, 3.158], [2.088, -4.176, 4.531], [-6.264, -4.176, 4.531], [-2.088, -8.351, 4.531], [-2.088, -4.176, 4.531], [2.088, -8.351, 4.531], [2.081, -6.27, 5.914], [-6.25, -6.262, 5.906], [-2.105, -10.443, 5.906], [-2.084, -6.255, 5.911], [-2.091, -2.086, 5.912], [0.015, -2.097, 7.468], [-0.021, -10.432, 7.469], [-4.188, -10.402, 7.494], [-4.166, -6.293, 7.491], [-0.004, -6.258, 7.494], [4.126, -8.346, 9.016], [-4.123, -4.18, 9.025], [0.108, -4.164, 9.077], [-0.132, -8.356, 9.066], [-4.172, -8.344, 9.141], [-6.259, -4.157, 10.332], [1.978, -8.337, 10.312], [-1.994, -4.184, 10.359], [-6.205, -8.337, 10.563], [-2.151, -8.367, 10.59], [-2.117, -2.071, 11.639], [-6.248, -6.133, 11.838], [2.038, -6.356, 11.837], [-2.128, -10.559, 11.893], [-2.022, -6.18, 11.892], [-0.105, -1.582, 13.244], [-4.089, -2.534, 13.305], [-4.277, -11.251, 13.353], [-4.115, -5.384, 13.379], [0.039, -6.326, 13.505], [2.053, -8.996, 16.009], [-1.762, -3.63, 15.92], [1.203, -3.1, 15.989], [-0.004, -4.846, 16.154], [-4.196, -6.976, 16.136], [1.729, -6.046, 16.112], [-1.279, -6.555, 16.229], [-0.87, -9.37, 16.264], [-7.534, -4.454, 16.256], [-0.548, -1.943, 16.186], [-4.671, -3.976, 16.321], [-3.75, -9.83, 16.29], [-3.503, -2.351, 16.245], [0.498, -7.728, 16.271], [3.465, -7.285, 16.289], [-2.967, -5.281, 16.278], [-5.854, -5.613, 16.363], [-2.557, -8.255, 16.439], [-5.477, -8.517, 16.418], [-1.666, -3.546, 18.247], [-0.03, -4.817, 18.456], [1.228, -3.235, 18.314], [-2.117, -11.114, 18.496], [1.582, -6.141, 18.376], [-0.841, -9.5, 18.44], [-1.281, -6.395, 18.448], [-7.586, -4.359, 18.414], [-4.708, -4.0, 18.465], [-3.699, -9.878, 18.476], [0.386, -7.84, 18.45], [-3.321, -2.338, 18.444], [-0.447, -1.864, 18.424], [3.246, -7.356, 18.487], [-5.883, -5.727, 18.447], [-3.016, -5.248, 18.43], [-2.539, -8.111, 18.462], [-5.404, -8.614, 18.484], [3.318, -7.436, 20.678], [-2.939, -5.322, 20.64], [-0.922, -9.406, 20.643], [1.166, -3.144, 20.591], [-3.391, -2.259, 20.658], [-5.487, -8.509, 20.675], [-5.805, -5.664, 20.636], [0.482, -7.757, 20.648], [-3.816, -9.909, 20.658], [-1.733, -3.636, 20.564], [-4.212, -6.917, 20.61], [2.06, -9.031, 20.625], [-7.507, -4.457, 20.617], [-1.228, -6.535, 20.625], [-2.63, -8.185, 20.603], [-0.538, -1.956, 20.708], [-4.623, -3.945, 20.654], [1.66, -6.039, 20.599], [1.212, -3.258, 22.82], [-0.866, -9.513, 22.805], [-3.016, -5.261, 22.818], [3.236, -7.339, 22.821], [-1.287, -6.43, 22.783], [-7.55, -4.33, 22.796], [-3.708, -9.855, 22.806], [-1.628, -3.59, 22.803], [-5.894, -5.744, 22.792], [0.38, -7.822, 22.811], [-2.116, -11.102, 22.804], [-0.04, -4.843, 22.802], [-5.394, -8.589, 22.796], [-3.314, -2.343, 22.8], [-4.71, -4.017, 22.816], [1.553, -6.092, 22.792], [-2.532, -8.13, 22.792], [-0.462, -1.849, 22.807], [3.311, -7.439, 24.961], [-2.934, -5.327, 24.983], [-0.931, -9.407, 24.947], [1.167, -3.143, 25.038], [-3.389, -2.254, 24.944], [-5.489, -8.5, 24.915], [-5.806, -5.657, 24.944], [0.473, -7.75, 24.978], [-3.821, -9.902, 24.945], [-1.732, -3.632, 25.046], [-4.214, -6.914, 24.995], [2.059, -9.032, 24.988], [-7.506, -4.454, 24.982], [-1.235, -6.528, 24.974], [-2.63, -8.18, 24.981], [-0.526, -1.958, 24.906], [-4.614, -3.947, 24.972], [1.659, -6.032, 24.982]]}}, {"contact_face": "(001)", "contact_strains_percent": [-4.1, -4.1], "area_angstrom2": 87.2, "formula": "As20Ga43N70Nb58Sb20", "electron_barrier_eV": 0.11, "hole_barrier_eV": 0.3, "interface_energy_J_per_m2": 1.36, "rough_electron_barriers_at_the_semiconductors_upper_and_lower_faces_from_the_field_in_its_middle_eV": [0.06, 0.17], "k_mesh": [4, 4, 1], "largest_force_eV_per_angstrom": 0.156, "relaxation_settled": false, "thickest_mixed_layer_angstrom": 0.0, "contact_atoms": 128, "contact_atoms_over_3.6_angstrom_from_the_semiconductors": 98, "structure_from_the_learned_potential": {"lattice_angstrom": [[4.176, 8.351, 0.0], [-8.351, 4.176, 0.0], [-2.135, 2.178, 40.395]], "species": ["N", "N", "N", "N", "N", "N", "N", "N", "Nb", "Nb", "N", "Nb", "Nb", "Nb", "Nb", "Nb", "N", "Nb", "Nb", "Nb", "Nb", "Nb", "Nb", "Nb", "Nb", "Nb", "N", "Nb", "N", "N", "N", "N", "N", "N", "N", "N", "N", "Ga", "Ga", "Ga", "Ga", "Sb", "Sb", "Sb", "Sb", "Sb", "Ga", "Ga", "Ga", "Ga", "Ga", "As", "As", "As", "As", "As", "Ga", "Ga", "Ga", "Ga", "Ga", "Sb", "Sb", "Sb", "Sb", "Sb", "Ga", "Ga", "Ga", "Ga", "Ga", "As", "As", "As", "As", "As", "Ga", "Ga", "Ga", "Ga", "Ga", "Sb", "Sb", "Sb", "Sb", "Sb", "Ga", "Ga", "Ga", "Ga", "Ga", "As", "As", "As", "As", "As", "Ga", "Ga", "Ga", "Ga", "Ga", "Sb", "Sb", "Sb", "Sb", "Sb", "Ga", "Ga", "Ga", "Ga", "Ga", "As", "As", "As", "As", "As", "Ga", "Ga", "Ga", "Ga", "N", "N", "N", "N", "N", "N", "N", "Nb", "N", "N", "N", "Nb", "Nb", "Nb", "Nb", "Nb", "Nb", "Nb", "Nb", "N", "Nb", "Nb", "Nb", "Nb", "Nb", "Nb", "Nb", "N", "Nb", "N", "N", "N", "N", "N", "N", "N", "N", "Nb", "Nb", "Nb", "Nb", "Nb", "Nb", "Nb", "Nb", "N", "N", "N", "N", "N", "N", "N", "N", "N", "N", "Nb", "Nb", "Nb", "Nb", "Nb", "Nb", "Nb", "Nb", "N", "N", "N", "N", "N", "N", "N", "N", "N", "N", "Nb", "Nb", "Nb", "Nb", "Nb", "Nb", "Nb", "Nb", "N", "N", "N", "N", "N", "N", "N", "N", "N", "N"], "cartesian_positions_angstrom": [[-6.292, 4.035, -15.947], [-2.064, 4.054, -15.922], [0.029, 2.05, -15.876], [-0.033, 6.107, -15.859], [-0.062, 10.38, -15.856], [-4.122, 10.307, -15.853], [2.063, 4.11, -15.861], [-2.054, 8.305, -15.832], [-4.223, 4.142, -15.825], [-6.22, 6.195, -15.767], [2.096, 8.265, -15.867], [-4.13, 8.201, -15.78], [-2.127, 6.13, -15.762], [2.043, 6.2, -15.774], [-2.056, 1.985, -15.756], [-4.178, 12.396, -15.776], [-4.175, 6.171, -15.846], [0.02, 8.284, -15.742], [-6.226, 4.128, -13.803], [-0.028, 2.057, -13.783], [-6.23, 8.217, -13.783], [-0.025, 10.301, -13.779], [-2.146, 8.19, -13.758], [-2.156, 4.122, -13.775], [-4.179, 10.386, -13.751], [0.039, 6.137, -13.737], [-4.186, 4.064, -13.682], [2.078, 8.254, -13.698], [-4.179, 8.287, -13.609], [2.124, 6.146, -13.539], [-6.224, 6.174, -13.526], [-2.13, 6.174, -13.508], [-4.176, 12.494, -13.523], [0.023, 4.08, -13.46], [-0.028, 8.215, -13.461], [-2.13, 2.006, -13.434], [-2.094, 10.351, -13.352], [-6.155, 5.533, -11.519], [-2.056, 5.616, -11.414], [-2.166, 11.18, -11.353], [-2.109, 2.967, -11.315], [0.328, 6.244, -10.476], [-4.518, 10.471, -10.452], [0.051, 2.082, -10.18], [-0.024, 10.402, -10.122], [-4.159, 6.323, -10.129], [0.109, 4.278, -8.702], [-4.274, 12.44, -8.687], [-0.015, 8.179, -8.695], [-4.162, 8.537, -8.683], [-4.179, 4.198, -8.569], [-6.321, 4.166, -7.29], [2.132, 4.2, -7.264], [2.043, 8.342, -7.268], [-2.026, 4.189, -7.301], [-2.086, 8.352, -7.308], [-2.083, 10.444, -5.912], [-6.269, 6.26, -5.913], [2.088, 6.271, -5.891], [-2.084, 2.104, -5.916], [-2.091, 6.259, -5.914], [-4.176, 2.088, -4.326], [-4.176, 6.264, -4.326], [-4.176, 10.439, -4.326], [0.0, 2.088, -4.326], [0.0, 6.264, -4.326], [-4.176, 4.176, -2.748], [-4.176, 8.351, -2.748], [0.0, 0.0, -2.748], [0.0, 4.176, -2.748], [0.0, 8.351, -2.748], [-6.264, 4.176, -1.374], [2.088, 4.176, -1.374], [2.088, 8.351, -1.374], [-2.088, 4.176, -1.374], [-2.088, 8.351, -1.374], [-2.088, 10.439, 0.0], [-6.264, 6.264, 0.0], [2.088, 6.264, 0.0], [-2.088, 2.088, 0.0], [-2.088, 6.264, 0.0], [-4.176, 2.088, 1.579], [-4.176, 6.264, 1.579], [-4.176, 10.439, 1.579], [0.0, 2.088, 1.579], [0.0, 6.264, 1.579], [-4.176, 4.176, 3.158], [-4.176, 8.351, 3.158], [0.0, 0.0, 3.158], [0.0, 4.176, 3.158], [0.0, 8.351, 3.158], [-6.264, 4.176, 4.531], [2.088, 4.176, 4.531], [2.088, 8.351, 4.531], [-2.088, 4.176, 4.531], [-2.088, 8.351, 4.531], [-2.095, 10.442, 5.91], [-6.258, 6.262, 5.912], [2.082, 6.26, 5.91], [-2.084, 2.088, 5.886], [-2.083, 6.268, 5.911], [0.017, 10.376, 7.465], [-0.013, 2.14, 7.481], [-4.168, 6.193, 7.496], [-0.001, 6.249, 7.52], [-4.188, 10.512, 7.496], [-4.186, 8.355, 8.974], [-4.065, 4.053, 9.086], [0.137, 8.325, 9.105], [-0.095, 0.112, 9.106], [-0.13, 4.185, 9.132], [-2.05, 8.362, 10.386], [-6.243, 4.164, 10.366], [2.037, 4.152, 10.447], [-2.106, 4.001, 10.637], [2.078, 8.51, 10.63], [2.908, 6.316, 11.202], [-5.378, 6.244, 11.306], [-2.758, 6.216, 11.338], [-2.826, 10.433, 11.402], [-2.139, 6.259, 13.354], [4.126, 8.359, 13.414], [-6.278, 6.24, 13.428], [1.971, 6.274, 13.44], [-0.078, 4.102, 13.483], [-4.207, 8.4, 13.526], [-2.103, 10.439, 13.546], [2.022, 4.174, 13.662], [-0.058, 8.329, 13.61], [-4.226, 4.169, 13.624], [-2.143, 2.061, 13.641], [1.968, 8.407, 13.689], [-2.21, 4.045, 13.68], [-6.265, 4.126, 13.742], [-2.075, 8.415, 13.746], [-4.26, 10.478, 13.766], [-4.194, 6.303, 13.777], [-0.091, 6.214, 13.78], [-0.022, 2.004, 13.79], [-0.064, 10.437, 15.852], [2.071, 6.234, 15.755], [-4.259, 8.312, 15.777], [-0.026, 4.196, 15.774], [-4.186, 4.117, 15.802], [-2.102, 10.468, 15.783], [-6.332, 6.29, 15.757], [-0.086, 8.408, 15.812], [2.038, 4.174, 15.879], [-2.208, 2.05, 15.834], [-2.11, 4.231, 15.78], [2.084, 8.317, 15.801], [-0.132, 6.288, 15.795], [-2.171, 8.293, 15.821], [-6.355, 4.198, 15.828], [-0.08, 2.012, 15.815], [-4.204, 10.485, 15.889], [-4.158, 6.225, 15.872], [-2.202, 4.216, 17.954], [-4.276, 10.487, 18.056], [-2.073, 8.293, 18.016], [-0.009, 2.029, 17.983], [-6.365, 4.112, 18.052], [-0.107, 6.211, 17.952], [2.088, 8.41, 17.992], [-4.171, 6.315, 18.012], [4.126, 8.346, 18.012], [-2.135, 6.257, 18.0], [-4.276, 4.158, 18.036], [1.992, 6.262, 17.976], [0.002, 8.371, 18.034], [-6.271, 6.268, 17.966], [-2.17, 2.132, 18.035], [-4.227, 8.396, 18.01], [-2.117, 10.384, 18.0], [-0.05, 4.127, 17.999], [-6.35, 6.324, 20.188], [-0.09, 8.396, 20.242], [2.071, 6.196, 20.224], [-4.196, 4.11, 20.25], [-2.193, 2.05, 20.241], [-4.292, 8.316, 20.227], [-2.07, 10.474, 20.209], [-0.003, 4.203, 20.242], [-0.044, 10.43, 20.212], [2.032, 4.174, 20.174], [-0.088, 2.036, 20.118], [-2.18, 8.311, 20.165], [-4.188, 10.49, 20.187], [-2.106, 4.211, 20.131], [-6.369, 4.212, 20.172], [-0.089, 6.29, 20.125], [2.068, 8.305, 20.154], [-4.179, 6.223, 20.145], [-2.175, 4.217, 22.28], [-4.286, 10.481, 22.301], [-2.093, 8.295, 22.313], [-0.006, 2.043, 22.251], [-6.357, 4.118, 22.303], [-0.098, 6.218, 22.265], [2.092, 8.392, 22.306], [-4.179, 6.302, 22.27], [4.132, 8.346, 22.33], [-2.136, 6.259, 22.327], [-4.26, 4.155, 22.438], [1.988, 6.235, 22.39], [-0.008, 8.37, 22.416], [-6.272, 6.278, 22.355], [-2.155, 2.124, 22.41], [-4.243, 8.386, 22.417], [-2.139, 10.39, 22.416], [-0.023, 4.137, 22.41]]}, "structure_relaxed_in_r2scan": {"lattice_angstrom": [[4.176, 8.351, 0.0], [-8.351, 4.176, 0.0], [-2.155, 2.246, 40.588]], "species": ["N", "N", "N", "N", "N", "N", "N", "N", "Nb", "Nb", "N", "Nb", "Nb", "Nb", "Nb", "Nb", "N", "Nb", "Nb", "Nb", "Nb", "Nb", "Nb", "Nb", "Nb", "Nb", "N", "Nb", "N", "N", "N", "N", "N", "N", "N", "N", "N", "Ga", "Ga", "Ga", "Ga", "Sb", "Sb", "Sb", "Sb", "Sb", "Ga", "Ga", "Ga", "Ga", "Ga", "As", "As", "As", "As", "As", "Ga", "Ga", "Ga", "Ga", "Ga", "Sb", "Sb", "Sb", "Sb", "Sb", "Ga", "Ga", "Ga", "Ga", "Ga", "As", "As", "As", "As", "As", "Ga", "Ga", "Ga", "Ga", "Ga", "Sb", "Sb", "Sb", "Sb", "Sb", "Ga", "Ga", "Ga", "Ga", "Ga", "As", "As", "As", "As", "As", "Ga", "Ga", "Ga", "Ga", "Ga", "Sb", "Sb", "Sb", "Sb", "Sb", "Ga", "Ga", "Ga", "Ga", "Ga", "As", "As", "As", "As", "As", "Ga", "Ga", "Ga", "Ga", "N", "N", "N", "N", "N", "N", "N", "Nb", "N", "N", "N", "Nb", "Nb", "Nb", "Nb", "Nb", "Nb", "Nb", "Nb", "N", "Nb", "Nb", "Nb", "Nb", "Nb", "Nb", "Nb", "N", "Nb", "N", "N", "N", "N", "N", "N", "N", "N", "Nb", "Nb", "Nb", "Nb", "Nb", "Nb", "Nb", "Nb", "N", "N", "N", "N", "N", "N", "N", "N", "N", "N", "Nb", "Nb", "Nb", "Nb", "Nb", "Nb", "Nb", "Nb", "N", "N", "N", "N", "N", "N", "N", "N", "N", "N", "Nb", "Nb", "Nb", "Nb", "Nb", "Nb", "Nb", "Nb", "N", "N", "N", "N", "N", "N", "N", "N", "N", "N"], "cartesian_positions_angstrom": [[-6.306, 3.974, -16.024], [-2.083, 3.978, -16.006], [0.029, 1.954, -15.971], [-0.067, 6.063, -15.942], [-0.056, 10.325, -16.003], [-4.159, 10.211, -15.986], [2.054, 4.044, -15.981], [-2.057, 8.215, -15.932], [-4.246, 4.063, -15.913], [-6.233, 6.142, -15.843], [2.1, 8.173, -15.961], [-4.126, 8.116, -15.862], [-2.131, 6.042, -15.842], [1.998, 6.118, -15.855], [-2.048, 1.892, -15.966], [-4.173, 12.293, -15.864], [-4.18, 6.089, -15.945], [0.004, 8.261, -15.828], [-6.177, 4.012, -13.878], [-0.124, 1.986, -13.846], [-6.205, 8.136, -13.884], [0.034, 10.211, -13.868], [-2.176, 8.154, -13.834], [-2.161, 3.964, -13.858], [-4.192, 10.331, -13.856], [0.083, 6.023, -13.798], [-4.166, 4.007, -13.748], [2.078, 8.256, -13.778], [-4.19, 8.18, -13.675], [2.152, 6.127, -13.604], [-6.323, 6.073, -13.597], [-2.056, 6.092, -13.608], [-4.176, 12.441, -13.571], [0.01, 4.003, -13.511], [-0.037, 8.1, -13.506], [-2.147, 1.92, -13.013], [-2.075, 10.271, -13.308], [-6.157, 5.429, -11.57], [-2.073, 5.445, -11.461], [-2.138, 11.074, -11.377], [-2.091, 2.8, -11.248], [0.26, 6.224, -10.484], [-4.492, 10.471, -10.436], [0.128, 2.092, -10.134], [-0.038, 10.44, -10.008], [-4.161, 6.297, -10.19], [0.142, 4.289, -8.688], [-4.268, 12.439, -8.679], [-0.042, 8.166, -8.705], [-4.16, 8.5, -8.713], [-4.199, 4.242, -8.516], [-6.336, 4.169, -7.255], [2.15, 4.208, -7.256], [2.035, 8.329, -7.284], [-2.018, 4.189, -7.298], [-2.101, 8.332, -7.308], [-2.084, 10.425, -5.909], [-6.272, 6.269, -5.904], [2.093, 6.276, -5.887], [-2.087, 2.093, -5.922], [-2.09, 6.255, -5.91], [-4.176, 2.088, -4.326], [-4.176, 6.264, -4.326], [-4.176, 10.439, -4.326], [0.0, 2.088, -4.326], [0.0, 6.264, -4.326], [-4.176, 4.176, -2.748], [-4.176, 8.351, -2.748], [0.0, 0.0, -2.748], [0.0, 4.176, -2.748], [0.0, 8.351, -2.748], [-6.264, 4.176, -1.374], [2.088, 4.176, -1.374], [2.088, 8.351, -1.374], [-2.088, 4.176, -1.374], [-2.088, 8.351, -1.374], [-2.088, 10.439, 0.0], [-6.264, 6.264, 0.0], [2.088, 6.264, 0.0], [-2.088, 2.088, 0.0], [-2.088, 6.264, 0.0], [-4.176, 2.088, 1.579], [-4.176, 6.264, 1.579], [-4.176, 10.439, 1.579], [0.0, 2.088, 1.579], [0.0, 6.264, 1.579], [-4.176, 4.176, 3.158], [-4.176, 8.351, 3.158], [0.0, 0.0, 3.158], [0.0, 4.176, 3.158], [0.0, 8.351, 3.158], [-6.264, 4.176, 4.531], [2.088, 4.176, 4.531], [2.088, 8.351, 4.531], [-2.088, 4.176, 4.531], [-2.088, 8.351, 4.531], [-2.078, 10.446, 5.902], [-6.263, 6.264, 5.925], [2.061, 6.262, 5.914], [-2.077, 2.082, 5.888], [-2.081, 6.266, 5.911], [0.028, 10.339, 7.459], [-0.023, 2.159, 7.498], [-4.158, 6.178, 7.494], [-0.018, 6.278, 7.532], [-4.184, 10.553, 7.447], [-4.135, 8.397, 8.879], [-4.057, 4.014, 9.057], [0.111, 8.332, 9.17], [-0.104, 0.106, 9.099], [-0.154, 4.217, 9.141], [-2.1, 8.409, 10.413], [-6.245, 4.116, 10.293], [2.113, 4.183, 10.266], [-2.14, 4.04, 10.642], [2.091, 8.498, 10.662], [2.786, 6.279, 11.327], [-5.479, 6.247, 11.244], [-2.852, 6.252, 11.357], [-2.815, 10.476, 11.553], [-2.191, 6.278, 13.3], [4.097, 8.36, 13.516], [-6.282, 6.266, 13.006], [1.926, 6.226, 13.345], [-0.111, 4.09, 13.454], [-4.246, 8.432, 13.591], [-2.197, 10.456, 13.582], [1.976, 4.112, 13.736], [-0.067, 8.354, 13.632], [-4.253, 4.172, 13.683], [-2.113, 2.091, 13.704], [1.936, 8.417, 13.769], [-2.243, 4.066, 13.727], [-6.283, 4.224, 13.842], [-2.066, 8.391, 13.808], [-4.331, 10.514, 13.869], [-4.298, 6.318, 13.878], [-0.126, 6.197, 13.848], [0.04, 2.019, 13.815], [-0.079, 10.437, 15.921], [2.08, 6.262, 15.841], [-4.273, 8.266, 15.869], [-0.08, 4.244, 15.778], [-4.197, 4.124, 15.865], [-2.126, 10.473, 15.816], [-6.38, 6.295, 15.921], [-0.138, 8.4, 15.814], [2.0, 4.198, 15.953], [-2.214, 2.012, 15.844], [-2.134, 4.177, 15.898], [2.035, 8.312, 15.949], [-0.107, 6.312, 15.945], [-2.208, 8.313, 15.945], [-6.375, 4.2, 15.952], [-0.114, 2.066, 15.915], [-4.2, 10.461, 15.982], [-4.176, 6.198, 15.999], [-2.231, 4.219, 18.195], [-4.31, 10.489, 18.189], [-2.092, 8.298, 18.188], [-0.027, 2.032, 18.17], [-6.4, 4.096, 18.124], [-0.138, 6.188, 18.168], [2.067, 8.412, 18.159], [-4.18, 6.316, 18.131], [4.094, 8.346, 18.091], [-2.153, 6.255, 18.092], [-4.314, 4.15, 18.108], [1.953, 6.255, 18.046], [-0.018, 8.349, 18.09], [-6.282, 6.261, 18.079], [-2.191, 2.143, 18.074], [-4.255, 8.402, 18.082], [-2.15, 10.375, 18.076], [-0.079, 4.11, 18.048], [-6.388, 6.318, 20.263], [-0.129, 8.417, 20.293], [2.066, 6.183, 20.266], [-4.202, 4.102, 20.284], [-2.237, 2.031, 20.268], [-4.327, 8.297, 20.293], [-2.084, 10.476, 20.29], [0.001, 4.214, 20.272], [-0.074, 10.434, 20.296], [2.013, 4.165, 20.263], [-0.13, 2.023, 20.261], [-2.221, 8.286, 20.278], [-4.19, 10.485, 20.29], [-2.106, 4.222, 20.28], [-6.369, 4.218, 20.269], [-0.106, 6.309, 20.284], [2.041, 8.286, 20.288], [-4.216, 6.203, 20.273], [-2.206, 4.221, 22.383], [-4.321, 10.475, 22.376], [-2.101, 8.296, 22.368], [-0.012, 2.032, 22.348], [-6.407, 4.098, 22.414], [-0.127, 6.191, 22.415], [2.072, 8.405, 22.418], [-4.191, 6.328, 22.399], [4.091, 8.341, 22.457], [-2.159, 6.259, 22.464], [-4.306, 4.162, 22.473], [1.958, 6.242, 22.47], [-0.02, 8.35, 22.5], [-6.279, 6.267, 22.448], [-2.166, 2.136, 22.49], [-4.263, 8.4, 22.507], [-2.165, 10.372, 22.515], [-0.051, 4.111, 22.497]]}}, {"contact_face": "(110)", "contact_strains_percent": [5.5, -4.7], "area_angstrom2": 104.6, "formula": "As25Ga48N70Nb60Sb31", "electron_barrier_eV": 0.16, "hole_barrier_eV": 0.25, "interface_energy_J_per_m2": 1.82, "rough_electron_barriers_at_the_semiconductors_upper_and_lower_faces_from_the_field_in_its_middle_eV": [0.3, 0.02], "k_mesh": [4, 2, 1], "largest_force_eV_per_angstrom": 0.126, "relaxation_settled": false, "thickest_mixed_layer_angstrom": 0.0, "contact_atoms": 130, "contact_atoms_over_3.6_angstrom_from_the_semiconductors": 97, "structure_from_the_learned_potential": {"lattice_angstrom": [[8.351, 0.0, 0.0], [0.0, 12.527, 0.0], [-2.453, 1.307, 41.129]], "species": ["Nb", "Nb", "Nb", "Nb", "Nb", "N", "N", "N", "N", "N", "Nb", "Nb", "Nb", "Nb", "Nb", "N", "N", "N", "N", "N", "Nb", "Nb", "Nb", "Nb", "N", "N", "N", "N", "Nb", "N", "N", "Nb", "Nb", "N", "Nb", "Nb", "N", "N", "N", "Nb", "As", "Sb", "Sb", "Sb", "Sb", "Sb", "Sb", "Ga", "Ga", "Ga", "Ga", "Ga", "Ga", "As", "As", "As", "As", "As", "As", "Ga", "Ga", "Ga", "Ga", "Ga", "Ga", "Sb", "Sb", "Sb", "Sb", "Sb", "Sb", "Ga", "Ga", "Ga", "Ga", "Ga", "Ga", "As", "As", "As", "As", "As", "As", "Ga", "Ga", "Ga", "Ga", "Ga", "Ga", "Sb", "Sb", "Sb", "Sb", "Sb", "Sb", "Ga", "Ga", "Ga", "Ga", "Ga", "Ga", "As", "As", "As", "As", "As", "As", "Ga", "Ga", "Ga", "Ga", "Ga", "Ga", "Sb", "Sb", "Sb", "Sb", "Sb", "Sb", "Ga", "Ga", "Ga", "Ga", "Ga", "Ga", "As", "As", "As", "As", "As", "As", "Ga", "Ga", "Ga", "Ga", "Ga", "Ga", "Sb", "Sb", "Sb", "Sb", "Sb", "Sb", "Sb", "Nb", "N", "N", "N", "Nb", "N", "Nb", "Nb", "Nb", "N", "N", "N", "N", "N", "N", "Nb", "Nb", "Nb", "Nb", "Nb", "N", "N", "N", "N", "Nb", "N", "Nb", "Nb", "Nb", "Nb", "N", "N", "N", "N", "N", "Nb", "Nb", "Nb", "Nb", "Nb", "N", "N", "N", "N", "N", "Nb", "Nb", "Nb", "Nb", "Nb", "N", "N", "N", "N", "N", "Nb", "Nb", "Nb", "Nb", "Nb", "N", "N", "N", "N", "N", "N", "N", "N", "N", "N", "Nb", "Nb", "Nb", "Nb", "Nb", "N", "N", "N", "N", "N", "Nb", "Nb", "Nb", "Nb", "Nb", "N", "N", "N", "N", "N"], "cartesian_positions_angstrom": [[6.712, 4.865, -15.734], [8.346, 9.872, -15.664], [1.626, 2.366, -15.638], [3.34, 7.355, -15.639], [5.005, 12.409, -15.666], [1.553, 8.469, -15.543], [6.508, 10.928, -15.519], [4.849, 5.89, -15.515], [3.188, 0.936, -15.505], [8.183, 3.423, -15.506], [6.85, 1.867, -14.624], [0.202, 6.944, -14.556], [3.47, 4.37, -14.56], [1.861, 11.931, -14.542], [5.205, 9.381, -14.498], [1.967, 5.793, -14.484], [6.931, 8.25, -14.476], [5.272, 3.251, -14.502], [3.623, 10.785, -14.455], [0.268, 0.765, -14.451], [2.173, 9.187, -13.772], [7.136, 11.679, -13.768], [5.465, 6.664, -13.745], [3.811, 1.65, -13.672], [7.19, 5.493, -13.652], [0.557, 10.544, -13.584], [5.554, 0.494, -13.54], [3.87, 7.996, -13.507], [0.538, 4.292, -13.577], [2.206, 2.992, -13.474], [7.597, 2.787, -12.794], [5.978, 4.047, -12.812], [4.33, 11.578, -12.732], [4.268, 5.183, -12.731], [0.984, 1.588, -12.718], [7.71, 9.112, -12.707], [1.006, 7.843, -12.658], [5.978, 10.297, -12.622], [2.583, 0.244, -12.606], [2.605, 6.546, -12.607], [0.724, 5.281, -10.998], [7.012, 7.03, -10.712], [4.992, 2.167, -10.535], [3.372, 10.388, -10.284], [0.454, 10.44, -10.196], [7.948, 1.728, -10.157], [4.206, 6.416, -10.107], [0.225, 3.989, -8.894], [4.152, 0.029, -8.833], [4.406, 4.145, -8.738], [8.175, 8.422, -8.633], [4.009, 8.437, -8.506], [8.33, 12.365, -8.462], [6.18, -0.04, -7.282], [6.47, 4.249, -7.377], [6.15, 8.475, -7.214], [2.129, 12.582, -7.274], [2.228, 4.096, -7.4], [1.924, 8.263, -7.22], [6.244, 10.496, -5.842], [6.278, 2.14, -5.953], [6.269, 6.294, -5.926], [2.084, 10.431, -5.914], [2.095, 2.108, -5.897], [2.091, 6.166, -5.914], [0.0, 10.439, -4.326], [8.351, 2.088, -4.326], [0.0, 6.264, -4.326], [4.176, 10.439, -4.326], [4.176, 2.088, -4.326], [4.176, 6.264, -4.326], [0.0, 0.0, -2.748], [8.351, 4.176, -2.748], [8.351, 8.351, -2.748], [4.176, 12.527, -2.748], [4.176, 4.176, -2.748], [4.176, 8.351, -2.748], [6.264, 0.0, -1.374], [6.264, 4.176, -1.374], [6.264, 8.351, -1.374], [2.088, 12.527, -1.374], [2.088, 4.176, -1.374], [2.088, 8.351, -1.374], [6.264, 10.439, 0.0], [6.264, 2.088, 0.0], [6.264, 6.264, 0.0], [2.088, 10.439, 0.0], [2.088, 2.088, 0.0], [2.088, 6.264, 0.0], [0.0, 10.439, 1.579], [8.351, 2.088, 1.579], [0.0, 6.264, 1.579], [4.176, 10.439, 1.579], [4.176, 2.088, 1.579], [4.176, 6.264, 1.579], [0.0, 0.0, 3.158], [8.351, 4.176, 3.158], [8.351, 8.351, 3.158], [4.176, 12.527, 3.158], [4.176, 4.176, 3.158], [4.176, 8.351, 3.158], [6.264, 0.0, 4.531], [6.264, 4.176, 4.531], [6.264, 8.351, 4.531], [2.088, 12.527, 4.531], [2.088, 4.176, 4.531], [2.088, 8.351, 4.531], [6.262, 10.45, 5.921], [6.258, 2.087, 5.934], [6.271, 6.261, 5.886], [2.093, 10.448, 5.914], [2.081, 2.085, 5.939], [2.074, 6.255, 5.88], [4.168, 6.253, 7.423], [0.002, 6.217, 7.459], [0.009, 10.5, 7.501], [4.174, 10.432, 7.513], [4.17, 2.086, 7.532], [8.34, 2.081, 7.551], [0.108, 8.344, 8.947], [4.251, 8.292, 9.038], [4.107, 4.23, 9.062], [4.173, -0.014, 9.121], [8.267, 4.18, 9.134], [8.336, 0.016, 9.197], [6.423, 8.216, 10.303], [2.141, 8.335, 10.371], [2.041, 4.27, 10.465], [6.123, 4.166, 10.497], [6.206, 12.439, 10.566], [2.116, 0.079, 10.571], [2.353, 10.411, 11.736], [6.443, 10.181, 11.767], [6.446, 6.251, 11.863], [5.795, 2.048, 11.89], [2.064, 6.338, 11.907], [1.984, 2.26, 11.936], [7.974, 2.501, 13.202], [4.319, 6.909, 13.266], [0.343, 10.017, 13.321], [4.4, 9.809, 13.38], [0.094, 6.13, 13.694], [3.842, 2.485, 13.775], [7.469, 12.42, 14.176], [0.577, 8.388, 15.775], [5.783, 4.816, 15.805], [2.394, 7.305, 15.833], [4.065, 12.261, 15.864], [7.385, 3.48, 15.856], [7.325, 9.702, 15.926], [4.013, 5.976, 15.907], [5.644, 10.96, 15.934], [2.442, 0.999, 15.93], [0.82, 2.289, 15.95], [6.207, 2.039, 16.647], [2.825, 4.543, 16.69], [1.196, 12.055, 16.802], [4.455, 9.506, 16.794], [7.806, 7.034, 16.833], [4.57, 3.355, 16.805], [7.904, 0.793, 16.898], [1.214, 5.879, 16.939], [2.888, 10.887, 16.994], [6.176, 8.342, 17.038], [1.407, 9.281, 17.54], [8.137, 4.282, 17.637], [4.734, 6.764, 17.659], [3.119, 1.781, 17.626], [4.922, 0.653, 17.709], [6.45, 11.78, 17.727], [3.127, 8.144, 17.762], [6.489, 5.576, 17.753], [8.161, 10.618, 17.768], [1.539, 3.18, 17.767], [5.134, 4.046, 18.687], [3.534, 11.697, 18.711], [0.235, 1.643, 18.717], [1.808, 6.599, 18.731], [6.815, 9.086, 18.767], [3.387, 5.187, 18.83], [6.751, 2.718, 18.792], [1.627, 0.115, 18.926], [5.01, 10.191, 18.881], [8.342, 7.648, 18.926], [2.152, 3.805, 19.732], [3.771, 8.828, 19.742], [5.504, 1.314, 19.697], [7.126, 6.288, 19.738], [0.444, 11.292, 19.753], [2.542, 7.42, 20.579], [4.269, 12.494, 20.585], [5.872, 4.883, 20.561], [7.552, 9.906, 20.612], [0.914, 2.451, 20.598], [7.421, 3.476, 20.739], [0.737, 8.504, 20.782], [2.388, 0.961, 20.775], [4.074, 5.996, 20.745], [5.719, 11.002, 20.777], [2.747, 4.466, 21.655], [4.393, 9.483, 21.679], [6.086, 1.95, 21.619], [7.751, 6.966, 21.667], [1.07, 11.972, 21.703], [1.179, 5.851, 21.708], [2.845, 10.864, 21.718], [4.539, 3.351, 21.692], [6.191, 8.363, 21.723], [7.871, 0.848, 21.733], [1.393, 2.991, 22.63], [3.052, 7.982, 22.605], [4.742, 0.492, 22.619], [6.389, 5.473, 22.573], [8.059, 10.49, 22.628], [8.194, 4.375, 22.68], [1.503, 9.381, 22.699], [3.174, 1.869, 22.638], [4.843, 6.882, 22.664], [6.504, 11.9, 22.67], [3.513, 5.346, 23.545], [5.18, 10.371, 23.572], [6.867, 2.857, 23.569], [0.177, 7.851, 23.584], [1.858, 0.357, 23.57], [8.364, 1.415, 23.761], [1.675, 6.403, 23.737], [3.334, 11.404, 23.746], [5.04, 3.92, 23.717], [6.709, 8.94, 23.736], [3.783, 2.529, 24.562], [5.469, 7.541, 24.587], [7.116, 0.03, 24.603], [0.416, 5.029, 24.598], [2.112, 10.039, 24.627]]}, "structure_relaxed_in_r2scan": {"lattice_angstrom": [[8.351, 0.0, 0.0], [0.0, 12.527, 0.0], [-2.621, 1.217, 41.236]], "species": ["Nb", "Nb", "Nb", "Nb", "Nb", "N", "N", "N", "N", "N", "Nb", "Nb", "Nb", "Nb", "Nb", "N", "N", "N", "N", "N", "Nb", "Nb", "Nb", "Nb", "N", "N", "N", "N", "Nb", "N", "N", "Nb", "Nb", "N", "Nb", "Nb", "N", "N", "N", "Nb", "As", "Sb", "Sb", "Sb", "Sb", "Sb", "Sb", "Ga", "Ga", "Ga", "Ga", "Ga", "Ga", "As", "As", "As", "As", "As", "As", "Ga", "Ga", "Ga", "Ga", "Ga", "Ga", "Sb", "Sb", "Sb", "Sb", "Sb", "Sb", "Ga", "Ga", "Ga", "Ga", "Ga", "Ga", "As", "As", "As", "As", "As", "As", "Ga", "Ga", "Ga", "Ga", "Ga", "Ga", "Sb", "Sb", "Sb", "Sb", "Sb", "Sb", "Ga", "Ga", "Ga", "Ga", "Ga", "Ga", "As", "As", "As", "As", "As", "As", "Ga", "Ga", "Ga", "Ga", "Ga", "Ga", "Sb", "Sb", "Sb", "Sb", "Sb", "Sb", "Ga", "Ga", "Ga", "Ga", "Ga", "Ga", "As", "As", "As", "As", "As", "As", "Ga", "Ga", "Ga", "Ga", "Ga", "Ga", "Sb", "Sb", "Sb", "Sb", "Sb", "Sb", "Sb", "Nb", "N", "N", "N", "Nb", "N", "Nb", "Nb", "Nb", "N", "N", "N", "N", "N", "N", "Nb", "Nb", "Nb", "Nb", "Nb", "N", "N", "N", "N", "Nb", "N", "Nb", "Nb", "Nb", "Nb", "N", "N", "N", "N", "N", "Nb", "Nb", "Nb", "Nb", "Nb", "N", "N", "N", "N", "N", "Nb", "Nb", "Nb", "Nb", "Nb", "N", "N", "N", "N", "N", "Nb", "Nb", "Nb", "Nb", "Nb", "N", "N", "N", "N", "N", "N", "N", "N", "N", "N", "Nb", "Nb", "Nb", "Nb", "Nb", "N", "N", "N", "N", "N", "Nb", "Nb", "Nb", "Nb", "Nb", "N", "N", "N", "N", "N"], "cartesian_positions_angstrom": [[6.752, 4.892, -15.832], [8.462, 10.017, -15.787], [1.623, 2.44, -15.787], [3.401, 7.355, -15.72], [5.14, 12.492, -15.685], [1.529, 8.456, -15.53], [6.576, 10.958, -15.525], [4.929, 5.941, -15.479], [3.246, 0.991, -15.523], [8.219, 3.493, -15.544], [6.955, 1.899, -14.623], [0.219, 7.016, -14.466], [3.536, 4.483, -14.52], [1.924, 12.036, -14.475], [5.328, 9.393, -14.432], [2.052, 5.865, -14.517], [7.016, 8.307, -14.679], [5.379, 3.351, -14.485], [3.729, 10.839, -14.422], [0.351, 0.847, -14.652], [2.241, 9.245, -13.806], [7.282, 11.742, -13.764], [5.656, 6.851, -13.604], [3.917, 1.698, -13.757], [7.295, 5.465, -13.751], [0.593, 10.512, -13.676], [5.668, 0.575, -13.529], [3.895, 8.001, -13.587], [0.737, 4.44, -13.357], [2.224, 2.996, -13.639], [7.654, 2.856, -12.832], [6.118, 4.126, -12.788], [4.383, 11.697, -12.737], [4.322, 5.213, -12.78], [1.046, 1.58, -12.784], [7.672, 9.028, -12.703], [1.123, 7.956, -12.628], [6.038, 10.416, -12.663], [2.692, 0.348, -12.536], [2.538, 6.475, -12.492], [0.863, 5.204, -10.959], [6.832, 6.982, -10.805], [5.058, 2.175, -10.479], [3.363, 10.405, -10.3], [0.479, 10.432, -10.252], [7.956, 1.737, -10.201], [4.109, 6.453, -10.076], [0.222, 3.972, -8.87], [4.148, 0.016, -8.819], [4.425, 4.18, -8.738], [8.161, 8.424, -8.704], [3.973, 8.476, -8.498], [8.312, 12.361, -8.492], [6.176, -0.054, -7.267], [6.474, 4.254, -7.36], [6.143, 8.461, -7.242], [2.112, 12.576, -7.273], [2.24, 4.088, -7.386], [1.893, 8.27, -7.209], [6.248, 10.47, -5.845], [6.278, 2.135, -5.954], [6.269, 6.301, -5.926], [2.076, 10.434, -5.916], [2.095, 2.104, -5.893], [2.095, 6.16, -5.92], [0.0, 10.439, -4.326], [8.351, 2.088, -4.326], [0.0, 6.264, -4.326], [4.176, 10.439, -4.326], [4.176, 2.088, -4.326], [4.176, 6.264, -4.326], [0.0, 0.0, -2.748], [8.351, 4.176, -2.748], [8.351, 8.351, -2.748], [4.176, 12.527, -2.748], [4.176, 4.176, -2.748], [4.176, 8.351, -2.748], [6.264, 0.0, -1.374], [6.264, 4.176, -1.374], [6.264, 8.351, -1.374], [2.088, 12.527, -1.374], [2.088, 4.176, -1.374], [2.088, 8.351, -1.374], [6.264, 10.439, 0.0], [6.264, 2.088, 0.0], [6.264, 6.264, 0.0], [2.088, 10.439, 0.0], [2.088, 2.088, 0.0], [2.088, 6.264, 0.0], [0.0, 10.439, 1.579], [8.351, 2.088, 1.579], [0.0, 6.264, 1.579], [4.176, 10.439, 1.579], [4.176, 2.088, 1.579], [4.176, 6.264, 1.579], [0.0, 0.0, 3.158], [8.351, 4.176, 3.158], [8.351, 8.351, 3.158], [4.176, 12.527, 3.158], [4.176, 4.176, 3.158], [4.176, 8.351, 3.158], [6.264, 0.0, 4.531], [6.264, 4.176, 4.531], [6.264, 8.351, 4.531], [2.088, 12.527, 4.531], [2.088, 4.176, 4.531], [2.088, 8.351, 4.531], [6.261, 10.45, 5.929], [6.265, 2.087, 5.938], [6.271, 6.26, 5.894], [2.091, 10.447, 5.919], [2.081, 2.082, 5.942], [2.074, 6.253, 5.875], [4.158, 6.254, 7.419], [0.009, 6.21, 7.457], [0.009, 10.497, 7.507], [4.17, 10.43, 7.516], [4.173, 2.079, 7.525], [8.344, 2.081, 7.555], [0.12, 8.333, 8.946], [4.245, 8.287, 9.037], [4.078, 4.222, 9.042], [4.169, -0.015, 9.124], [8.258, 4.18, 9.141], [8.328, 0.014, 9.2], [6.421, 8.188, 10.282], [2.148, 8.34, 10.38], [2.035, 4.272, 10.479], [6.096, 4.182, 10.463], [6.206, 12.437, 10.572], [2.11, 0.08, 10.579], [2.326, 10.414, 11.776], [6.438, 10.148, 11.748], [6.415, 6.243, 11.87], [5.816, 2.084, 11.869], [2.079, 6.35, 11.923], [1.961, 2.255, 11.956], [7.958, 2.491, 13.262], [4.314, 6.904, 13.303], [0.296, 10.006, 13.346], [4.411, 9.793, 13.361], [0.082, 6.116, 13.643], [3.849, 2.447, 13.76], [7.386, 12.392, 14.227], [0.45, 8.316, 15.794], [5.654, 4.676, 15.768], [2.299, 7.18, 15.941], [3.888, 12.103, 15.762], [7.257, 3.39, 15.924], [7.244, 9.62, 15.98], [3.961, 5.82, 15.939], [5.517, 10.926, 15.933], [2.427, 0.983, 15.877], [0.737, 2.196, 15.982], [6.144, 1.995, 16.791], [2.722, 4.464, 16.78], [1.151, 11.978, 16.86], [4.364, 9.408, 16.749], [7.661, 6.935, 16.726], [4.32, 3.091, 16.626], [7.829, 0.626, 16.988], [1.063, 5.811, 16.973], [2.806, 10.787, 17.02], [6.089, 8.3, 17.052], [1.292, 9.161, 17.535], [8.033, 4.163, 17.771], [4.594, 6.639, 17.675], [2.967, 1.649, 17.768], [4.768, 0.542, 17.6], [6.386, 11.709, 17.782], [3.099, 8.103, 17.808], [6.445, 5.501, 17.656], [8.115, 10.616, 17.87], [1.428, 3.058, 17.72], [5.128, 4.001, 18.616], [3.478, 11.633, 18.738], [0.133, 1.584, 18.76], [1.781, 6.505, 18.735], [6.756, 9.029, 18.78], [3.361, 5.048, 18.944], [6.651, 2.643, 18.981], [1.583, 0.071, 18.958], [4.873, 10.036, 18.906], [8.26, 7.536, 18.889], [2.075, 3.717, 19.76], [3.644, 8.727, 19.805], [5.424, 1.249, 19.705], [7.033, 6.193, 19.753], [0.389, 11.221, 19.82], [2.407, 7.327, 20.604], [4.262, 12.487, 20.662], [5.771, 4.825, 20.608], [7.456, 9.864, 20.648], [0.843, 2.372, 20.634], [7.389, 3.446, 20.823], [0.606, 8.419, 20.796], [2.35, 0.902, 20.815], [3.994, 5.97, 20.781], [5.616, 10.915, 20.765], [2.662, 4.416, 21.685], [4.305, 9.448, 21.855], [6.027, 1.909, 21.686], [7.627, 6.898, 21.699], [1.016, 11.902, 21.784], [1.083, 5.799, 21.765], [2.74, 10.79, 21.751], [4.44, 3.297, 21.728], [6.109, 8.307, 21.722], [7.816, 0.794, 21.793], [1.318, 2.924, 22.677], [2.93, 7.9, 22.629], [4.662, 0.443, 22.732], [6.311, 5.402, 22.647], [7.994, 10.427, 22.649], [8.118, 4.304, 22.761], [1.417, 9.336, 22.832], [3.122, 1.782, 22.665], [4.758, 6.814, 22.712], [6.39, 11.842, 22.578], [3.373, 5.266, 23.588], [5.102, 10.338, 23.642], [6.763, 2.748, 23.61], [0.022, 7.778, 23.623], [1.795, 0.302, 23.654], [8.308, 1.366, 23.869], [1.571, 6.368, 23.808], [3.202, 11.286, 23.791], [4.983, 3.891, 23.755], [6.544, 8.8, 23.757], [3.711, 2.517, 24.62], [5.361, 7.483, 24.682], [7.078, -0.008, 24.646], [0.332, 5.005, 24.688], [2.001, 9.986, 24.765]]}}], "notes_on_the_results": {"notes": ["in cells 1 and 3 the two interfaces together are rich in the semiconductor's anions, as the search could choose among a face's endings and add atoms; a real contact with fewer to draw on could have another barrier", "the relaxation of cells 2 and 3 stopped before it had settled, so those values aren't a fully relaxed interface's", "at electron barriers under 0.19 eV the Fermi level is inside r²SCAN's own conduction band, whose electrons may hold the barrier up", "at hole barriers under −0.03 eV the Fermi level is inside r²SCAN's own valence band, whose holes may hold the barrier up", "the search could add or remove atoms at the chemical potentials given, as if from a reservoir, and the interface energy includes what that gained; had the two crystals been their only source, with pure elements left over or the alloy's proportions shifted, the same cells would give 1.88 J/m², or less if those elements reacted in turn", "along (001) this ordered alloy is a stack of pure planes, and the search tried only three of each face's four endings, so which parent compound's layer meets the contact, and a surplus of up to a plane, may come from that limit or from only a slight preference"]}, "run_times": ["structure search with the learned potential PET-MAD, 4 runs (211 to 234 atoms): 634 to 1,064 s each on 16 vCPUs (AMD EPYC, Intel Xeon).", "r²SCAN relaxation in our DFT code, 2 runs (211 to 214 atoms): 1,326 to 2,031 s each on 16 vCPUs (Intel Xeon).", "r²SCAN single point in our DFT code (214 atoms): 1,351 s on 60 vCPUs (Intel Xeon).", "r²SCAN single point in our DFT code, 2 runs (211 to 234 atoms): 202 to 358 s each on 60 vCPUs (AMD EPYC).", "r²SCAN relaxation in our DFT code (234 atoms): 2,235 s on 60 vCPUs (Intel Xeon)."]}